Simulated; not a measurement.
{"formula": "Ce3Tl", "space_group": "Pm-3m", "property": "core-level shift in X-ray photoemission", "of": {"line": "Tl 4f", "reference": "thallium, in space group 194"}, "method": {"name": "r²SCAN without spin–orbit coupling, with a core electron lifted to the Fermi level on one atom in a supercell of 32 atoms, and the valence electrons relaxed (ΔSCF). Our own script subtracts the reference crystal's result", "program": "VASP 6.6.1", "known_error": "Our only tests on magnets were ten lines of Fe, Co, Ni, NiO, Co₃Sn₂S₂, CuBi₂O₄ and VN (to which r²SCAN gives moments), of which divalent Cu's lay 1.5 eV below the measured one, and the others from 0.7 below to 0.4 above, while in ionic oxides without moments most lines were about 1 eV too high."}, "notes": ["The f states of Ce are treated as ordinary bands, without spin–orbit coupling or a correction for their correlation. If they lie at the Fermi level, both the hole's screening and the energy, which is counted from there, are less sure than usual.", "A positive shift is a higher binding energy than the reference's. The initial-state part is from the level's depth in the ground state, and the screening part is positive where the hole is screened less well than in the reference. Satellites, vibrations and surfaces are left out.", "The level's depth is from the crystal's own cell, and the screening part from two runs of the supercell with the same settings, with the hole and without. There the hole's atom is a species of its own, and the others may have softer PAW files.", "The reference was calculated at its measured structure.", "The remaining notes are on the crystal's structure and ground state.", "r²SCAN leaves the 4f electron of trivalent Ce at the Fermi level, which can make an insulator a metal. A partly filled 4f shell has several states in r²SCAN, and a calculation can end in one that is up to 0.1 eV per atom above the lowest.", "r²SCAN can give a metal moments that are too large, or that the real one lacks, and can choose the wrong order."], "caution": "The crystal's structure or ground state is in some doubt; see the notes after the results.", "values": {"binding_energy_from_the_fermi_level_eV": 117.02, "binding_energy_shift_eV": -0.78, "initial_state_part_eV": -0.57, "screening_part_eV": -0.22, "counted_from": "the Fermi level", "reference_counted_from": "the Fermi level"}, "structure": {"cell": {"a": 4.906}, "sites": [["Ce", "3c", 0, 0.5, 0.5], ["Tl", "1a", 0, 0, 0]], "relaxed_in": "r²SCAN", "starting_structure": "a measured one from the Crystallography Open Database"}, "ground_state": {"method": "r²SCAN", "program": "our DFT code", "energy_above_hull_meV_per_atom": 0, "magnetic_order": "ferromagnetic", "kind_of_order_is_decided_in_this_method": false}, "notes_on_the_results": {"notes": ["The spins were started in the crystal's ferromagnetic order. The reference, thallium, is calculated with no moments allowed, so any shift includes what the moments themselves do.", "The remaining notes are on the crystal's structure and ground state.", "Its volume ends 6% smaller than in the measured structure from which it began, which is beyond the usual error.", "The magnetic order is undecided, since the states that were compared may fill their orbitals differently."]}, "run_times": {"this_property": ["VASP, r²SCAN ground state with its core levels, 2 runs: 33 s (2 atoms, 4,332 k-points) and 1.8 min (4 atoms, 2,048 k-points, spin-polarised) on 16 vCPUs (AMD EPYC).", "VASP, r²SCAN ΔSCF core-level binding energy from a ground state and a core-hole run, 2 runs: 3.4 min (36 atoms, 3×3×3 k-mesh) and 46 min (32 atoms, 32 k-points, spin-polarised) on 16 vCPUs (AMD EPYC).", "Together these used 14 vCPU-hours.", "Its runs, timed or not, include those on its reference."]}}